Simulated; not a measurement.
{"formula": "BaPr2MnS5", "space_group": "I4/mcm", "property": "magnetic ground state among collinear orders", "method": {"name": "r²SCAN", "program": "our DFT code", "known_error": "On insulators without a U in our tests, it told rightly whether a magnet has a net moment or is an antiferromagnet in 124 of 135, missed measured ordered moments by 0.4 μB on average, and gave an order to 9 of 22 that really have none. Its competing phases and elements may have used one too. Put on one zero, their energies agreed within 0.13 meV per atom in nine of ten, but about one magnetic run in fifty ended in another state."}, "notes": ["The moments are spins alone, and a site's is that within a sphere whose radius is about 0.4 of its atom's shortest bond.", "A label such as S2 counts that element's sites, in the structure's order.", "Pr is calculated as trivalent, with its 4f electrons held in the core, so their moment and levels are left out. Its PAW file is pslibrary's, regenerated with an added f projector that was set by agreement with VASP."], "caution": "Some of these results are doubtful; see the notes after them.", "values": {"magnetic_order_without_4f_moments": "antiferromagnetic", "kind_of_order_is_decided_in_this_method": true, "net_moment_without_4f_moments_μB_per_formula_unit": 0.0, "site_moments_without_4f_moments_μB": {"Mn": [3.99, -3.99], "S2": [0.04, -0.04]}, "list_of_orders": [{"order": "the ground state's order (spins opposed in all of the Mn–Mn pairs at 5.63 Å and all at 6.90 Å)", "energy_meV_per_magnetic_atom": -30}, {"order": "spins opposed in half of the Mn–Mn pairs at 5.63 Å and all at 6.90 Å", "energy_meV_per_magnetic_atom": -21}, {"order": "spins opposed in none of the Mn–Mn pairs at 5.63 Å and all at 6.90 Å", "energy_meV_per_magnetic_atom": -17.0}, {"order": "spins opposed in half of the Mn–Mn pairs at 5.63 Å and half at 6.90 Å", "energy_meV_per_magnetic_atom": -15.3}, {"order": "parallel spins", "energy_meV_per_magnetic_atom": 0}]}, "structure": {"cell": {"a": 7.963, "c": 13.801}, "sites": [["Ba", "4a", 0, 0, 0.25], ["Pr", "8h", 0.1618, 0.6618, 0], ["Mn", "4b", 0, 0.5, 0.25], ["S", "4c", 0, 0, 0], ["S", "16l", 0.1508, 0.6508, 0.3659]], "relaxed_in": "r²SCAN", "starting_structure": "a measured one from the Crystallography Open Database"}, "measured": ["The measured magnetic order of its Mn atoms is antiferromagnetic, down to 2 K, by magnetic susceptibility and specific heat, on a polycrystal (Hinatsu and Wakeshima, Journal of Solid State Chemistry, 2000).", "A real order can be non-collinear, or repeat over a longer distance than any of the few arrangements that are calculated."], "ground_state": {"method": "r²SCAN", "program": "our DFT code", "energy_above_hull_meV_per_atom": 0}, "notes_on_the_results": {"notes": ["By their coarse meshes of k-points, the list's energies can be several meV off.", "Spins are opposed in all of the Mn–Mn pairs at 5.63 Å and in all at 6.90 Å. The spins form alternating (101) layers, 3.4 Å apart.", "This is the lowest state found from seven collinear starts. The list's distances and energies, per Mn, are from rougher runs with fewer k-points, on the structure relaxed from parallel spins. With the full k-points, and relaxed only where that promised a gain, this state lies 30 meV per Mn below parallel spins. Relaxing this order promised next to no gain, so its structure is the one to which the parallel start relaxed. The list leaves out further states, from −12.7 up.", "Without a U, the gap in r²SCAN of a compound with moments on an open d shell can be several times too narrow."]}}